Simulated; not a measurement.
{"formula": "Rb4DyU3S8", "space_group": "R-3m", "property": "relaxed structure and formation energy", "method": {"name": "r²SCAN+rVV10", "program": "our DFT code", "known_error": "On compounds of Pa to Cm in our tests, with or without rVV10, it missed over 50 measured formation enthalpies by 0.07 to 0.08 eV per atom and 147 volumes by 2.2% on average. Its competing phases and elements may have used any of our builds. Put on one zero, their energies agreed within 0.13 meV per atom in nine of ten, but about one magnetic run in fifty ended in another state."}, "notes": ["A learned potential took the relaxation's first steps, and DFT finished it. No distortion of lower symmetry was looked for, except any that an order of spins or orbitals brings, so the crystal may be unstable against one.", "The hull is built from a list of measured and predicted phases of these elements, in the same method. Most of those were relaxed by a learned potential and then loosely by DFT, which in a few left the potential's cell as it was.", "A label such as Rb1 counts that element's sites, in the structure's order.", "The formation energy is relative to bcc Rb, hcp Dy (taken without spin, though weak 5d moments would lower that metal by about 20 meV per atom in r²SCAN with 4f frozen), α-U and orthorhombic S₈.", "Our list of phases has no other structure of this formula, so none was compared.", "Dy is calculated as trivalent, with its 4f electrons held in the core, so their moment and levels are left out. Its PAW file is pslibrary's, regenerated with an added f projector that was set by agreement with VASP.", "Holding 4f in the core leaves false steps in formation energy from one lanthanide to the next. The energy above the hull mostly cancels these steps. A frozen 4f shell overstates the lanthanides' contraction.", "A partly filled 5f shell has several states in r²SCAN, and a calculation can end in one that is up to 0.1 eV per atom above the lowest, with another gap and another ranking of the magnetic orders.", "The moments on uranium are the spins alone, without the orbital moment, which opposes the spin and is usually as large or larger. The real moments on uranium, and their order, may be quite different, or they may vanish.", "Uranium has no stable isotope, so this crystal is radioactive.", "r²SCAN+rVV10 can give a metal moments that are too large, or that the real one lacks, and can choose the wrong order."], "caution": "Some of these results are doubtful; see the notes after them.", "values": {"formation_energy_eV_per_atom": -1.862, "energy_above_hull_meV_per_atom": 0, "band_gap_eV": 0.0, "states_at_fermi_level_per_eV_per_atom": 0.08, "unenhanced_sommerfeld_coefficient_mJ_per_K2_per_mol_of_atoms": 0.19, "density_g_per_cm3": 5.47, "volume_Å3_per_atom": 27.99, "magnetic_order_without_4f_moments": "ferromagnetic", "kind_of_order_is_decided_in_this_method": false, "net_moment_without_4f_moments_μB_per_formula_unit": 9.0, "dimensions_of_bonding": 3, "is_polar": false, "nearest_neighbours_Å": {"Dy–S": 2.78, "U–S": 2.81, "Rb–S": 3.3}, "neighbours": {"Rb1": "6 S at 3.34 Å [RbS₆ octahedron, angles 77 to 103°]", "Rb2": "6 S (4 at 3.30 and 2 at 3.31 Å) [RbS₆ octahedron, angles 76 to 104°]", "Dy": "6 S at 2.78 Å [DyS₆ octahedron, angles 86 to 94°]", "U": "6 S (2 at 2.81 and 4 at 2.83 Å) [US₆ octahedron, angles 85 to 95°]", "S1": "3 U at 2.81 Å and 3 Rb at 3.31 Å", "S2": "1 Dy at 2.78 Å, 2 U at 2.83 Å and 3 Rb (2 at 3.30 and 1 at 3.34 Å)"}, "lowest_mixture_of_other_formulas": [{"formula": "RbUS2", "space_group": "R-3m", "share_of_atoms": 0.75, "formation_energy_eV_per_atom": -1.752, "structure_is_from": "Alexandria"}, {"formula": "RbDyS2", "space_group": "R-3m", "share_of_atoms": 0.25, "formation_energy_eV_per_atom": -2.182, "structure_is_from": "the Materials Project"}], "energy_above_that_mixture_meV_per_atom": -2}, "structure": {"cell": {"a": 8.233, "c": 22.891}, "sites": [["Rb", "3a", 0, 0, 0], ["Rb", "9e", 0.5, 0, 0], ["Dy", "3b", 0, 0, 0.5], ["U", "9d", 0.5, 0, 0.5], ["S", "6c", 0, 0, 0.2324], ["S", "18h", 0.1639, 0.8361, 0.5657]], "relaxed_in": "r²SCAN+rVV10", "before_relaxation": {"source": "a calculated one from the Alexandria database", "space_group": "R-3m", "cell": {"a": 8.153, "c": 23.205}, "sites": [["Rb", "3a", 0, 0, 0], ["Rb", "9e", 0.5, 0, 0], ["Dy", "3b", 0, 0, 0.5], ["U", "9d", 0.5, 0, 0.5], ["S", "6c", 0, 0, 0.231], ["S", "18h", 0.1662, 0.8338, 0.5645]]}}, "notes_on_the_results": {"notes": ["The states at the Fermi level are averaged over about 0.1 eV. Its bands overlap so little that this average may be what gives it most of them, so they and the Sommerfeld coefficient are only rough.", "Through its 6 S, Dy shares edges with 6 U. Through its 6 S, U shares edges with 2 Dy and 4 U. That count leaves out Rb.", "The magnetic order is undecided, since the lowest states are too close to rank with confidence.", "It has no gap, as the valence and conduction bands overlap, by at least 0.20 eV. r²SCAN puts the filled 5f levels of uranium too high and the empty ones too low, which can close a gap, and then makes its magnetic order unreliable.", "A further run with spin–orbit coupling gave no result, since in it the electrons did not reach self-consistency.", "Its bands, in r²SCAN+rVV10, touch or overlap only slightly, and that functional can close a real gap."]}, "run_times": {"relaxation_and_ground_state": ["The learned potential PET-OMat, first guess at the structure, which DFT may not use (16 atoms): 9 s on 4 vCPUs (AMD EPYC).", "Our DFT code, r²SCAN+rVV10 single point (16 atoms, 25 k-points, spin-polarised): 81 s on 4 vCPUs (AMD EPYC).", "Our DFT code, r²SCAN+rVV10 single point, 9 runs (spin-polarised): from 34 s (16 atoms, 100 k-points, light settings) to 13 min (32 atoms, 64 k-points, light settings) on 16 vCPUs, summing to 39 min.", "Our DFT code, r²SCAN+rVV10 single point (32 atoms, 256 k-points, spin-polarised): 8.0 min on 32 vCPUs (AMD EPYC).", "Our DFT code, r²SCAN+rVV10 relaxation (16 atoms, 108 k-points, spin-polarised, 6 steps): 4.7 min on 16 vCPUs (Intel Xeon).", "Our DFT code, r²SCAN+rVV10 single point (16 atoms, 100 k-points, light settings): 8 s on 4 vCPUs (AMD EPYC).", "Our DFT code, r²SCAN+rVV10 single point (32 atoms, 64 k-points, spin-polarised, light settings): 3.1 min on 16 vCPUs (Intel Xeon).", "Our DFT code, r²SCAN+rVV10 single point with band energies, 3 runs (16 atoms, 8×8×8 k-mesh, spin-polarised): from 2.0 min (bands at 7 k-points) to 3.8 min (bands at 65 k-points) on 16 vCPUs, summing to 9.4 min."]}}